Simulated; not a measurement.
{"step": "SiHF3* → SiHF2* + F*", "face": "MnP-type RhSi(011)", "about": "Part of a network of reactions for the thermal atomic layer deposition of RhSi on itself. The slab was cut from the crystal at rev-vdW-DF2's lattice (a = 5.570, b = 3.107, c = 6.393 Å), and is 7.0 Å thick, with its lowest 50% of atoms held and Si outermost. In rev-vdW-DF2 it had the lowest surface energy of 38 endings of 9 low-index faces that aren't polar, each in its smallest cell, at chemical potentials midway between those of the film's equilibria with its two neighbouring solids. In rev-vdW-DF2's tests of this slab with Cl, CO and an adatom, a finer k-mesh than the energies' moved an energy of adsorption by up to 0.02 eV (1.2%), and more held layers by 0.05 eV (3.8%), where the percentages are of those energies' mean size. The film is taken to be this form of the crystal, though it may grow in another, or be amorphous.", "method": "Plane-wave PAW DFT in our DFT code. rev-vdW-DF2 made the structures and vibrations, from starts that learned potentials proposed, and r²SCAN+rVV10, optB88-vdW and RPBE are single points on those structures. optB88-vdW is close kin to rev-vdW-DF2, so their agreement shows little, and RPBE has no dispersion, so it binds large fragments too weakly. A star marks what is adsorbed. Each fragment is alone in its cell on a clean face, where a film that grows is crowded and rough. Energies are electronic, with no zero-point energy unless they say so. The slab is Rh48Si48, with its lowest 48 atoms held, in a cell of 1.58 nm² by 25 Å, with a dipole correction. Its k-mesh is 2×2 shifted for structures and 2×2 shifted for energies, which are extrapolated from a Gaussian smearing of 0.2 eV. Each energy had a search for lower electronic states. rev-vdW-DF2's also tested for a magnet, and the other methods have spin only where it found one. Wavenumbers are with the slab held still, so by the reduced mass the stretch of a bond to one of its atoms is too low, by up to about half where that atom is much the lighter. Reactants and products are each at their lowest found, and apart, from runs that aren't among those timed here. For a metal complex that any cycle doses, a whole silane, H2, O2, O3 and N2O, that is only among the forms in which it lands from the gas. Free molecules and solids were relaxed in rev-vdW-DF2 too, in cells and meshes of their own, and each method has one cutoff for them and the slab. Atoms count as bonded within 1.22 times the sum of their covalent radii plus 0.1 Å, and hollows of different stacking aren't told apart.", "search": "The learned potential PET-MAD began 36 scans and 80 guesses with the bonds half made, and refined the lowest. Another learned potential climbed from 32 copies of the lowest tops. DFT tried 3 of the lowest paths, and a lower one may exist. Moves between sites and conformers are taken to be faster than the step. One calculator jumped between all these structures, which is the likely cause of any warning on its trajectory's energy.", "known_errors": ["Against 15 barriers of small molecules on Ru, Rh, Ir and NiAl, derived from measurements (three are those of functionals that match molecular beams, one of them RPBE), the mean absolute error was 0.41 eV (46% of the mean size) in rev-vdW-DF2, 0.50 (55%) in r²SCAN+rVV10, 0.35 (39%) in optB88-vdW and 0.16 (18%) in RPBE. On average rev-vdW-DF2 put the 7 from the gas 0.56 eV (77%) too low, the 5 splittings on the surface 0.29 eV (31%) too low and the 3 recombinations 0.28 eV (22%) too high. In rev-vdW-DF2, 29 differences between them of over 0.2 eV (0.87 on average) were 58% off, and 86% had the right sign. So rev-vdW-DF2 missed our pass mark (0.2 eV and 25%, with differences under 50% off and 85% right in sign). RPBE met it. Trends between faces are barely tested. No measured case had a halogen, a precursor or a large ligand, or was on Mo or a silicide.", "A random 162 steps were searched again on PET-MAD alone, about three times as hard and from another seed. In rev-vdW-DF2 its top was over 0.1 eV lower (about 14% of a typical barrier) in 24, and that much higher in 11. Only 10 of the lower ones were converged saddles that lead to the products, and those were at most 0.5 eV lower.", "As a test of the program alone, VASP made r²SCAN+rVV10 single points on the same structures for 1099 steps of smaller fragments without spin. Its barriers differed from our DFT code's by a mean 0.004 eV (0.6% of their mean size), and by at most 0.03."], "outcome": "On the lowest proposed path DFT couldn't converge this step's saddle, so the barrier is only an estimate, which may be too high or too low. The top is no stationary point: DFT relaxed it with its reacting coordinates held where PET-MAD's path was highest, and with springs on any other bond within the adsorbate that was about to part. ", "reaction_energy_eV": {"rev-vdW-DF2": -1.1, "r²SCAN+rVV10": -1.22, "optB88-vdW": -1.0, "RPBE": -0.84, "range": "0.38 eV, 37% of their mean size (0.22 eV without RPBE)", "signs": "agree"}, "in_rev-vdW-DF2": {"apart": {"SiHF3*": "no bond to the slab", "F*": "F to 1 Si", "SiHF2*": "Si to 2 Rh; H to 1 Rh"}, "at_the_top": {"bonds_to_the_slab_Å": {"Si2–Rh(s)": [2.23], "Si2–Si(s)": [2.77], "H3–Rh(s)": [1.77], "F5–Si(s)": [1.74]}, "own_bonds_Å": {"F1–Si2": 1.59, "Si2–H3": 1.78, "Si2–F4": 1.59, "Si2–F5": 2.18}, "bader_charge_e": -0.4, "bader_charges_e": {"F1": -0.84, "Si2": 2.4, "H3": -0.24, "F4": -0.85, "F5": -0.87}, "work_function_eV": {"clean": 4.84, "with_it": 5.05}, "d_band_centre_of_the_bonded_atoms_when_clean_eV": -2.07, "largest_move_of_a_slab_atom_Å": 0.25, "wavenumbers_cm-1": "140i 43 86 101 162 198 206 262 377 493 512 733 865 899 1225", "structure_Å": "F1 0.00 0.00 3.05; Si2 -0.29 -1.01 1.85; H3 1.14 -1.06 0.79; F4 -0.32 -2.44 2.55; F5 -2.44 -0.67 1.95; Rh(s) -0.10 -0.42 -0.29; Si(s) -2.49 -0.66 0.21"}}, "notes": ["SiHF3* is taken as it lands from the gas, with no full bond from its Si to the slab. A form with one may be much lower, and may be the one in which it lands on another face.", "In RPBE the reactant lies above the free molecule at this structure, so that method's rates here mean little.", "In rev-vdW-DF2, r²SCAN+rVV10 the top lies below the reactants or the products, so the barrier is only the rise to the higher of those."], "run_times": ["a search for a fragment's poses with the learned potential PET-MAD (101 atoms): 403 s on 16 vCPUs (AMD EPYC).", "a search for a step's saddles with the learned potential PET-MAD (101 atoms): 3,574 s on 16 vCPUs (Intel Xeon).", "rev-vdW-DF2 search for a saddle and its ends in our DFT code, with the learned potential PET-MAD choosing the steps, 2 runs (101 atoms): 2,456 to 3,366 s each on 16 vCPUs (AMD EPYC, Intel Xeon).", "rev-vdW-DF2 relaxation of a slab in our DFT code (96 atoms): 34 s on 16 vCPUs (AMD EPYC).", "rev-vdW-DF2 single point on a slab in our DFT code, with a search for lower electronic states, 3 runs (96 to 101 atoms): 30 to 270 s each on 16 vCPUs (AMD EPYC).", "r²SCAN+rVV10 single point on a slab in our DFT code, with a search for lower electronic states, 2 runs (96 to 101 atoms): 132 to 138 s each on 16 vCPUs (AMD EPYC).", "optB88-vdW single point on a slab in our DFT code, with a search for lower electronic states, 2 runs (96 to 101 atoms): 26 to 160 s each on 16 vCPUs (AMD EPYC, Intel Xeon).", "RPBE single point on a slab in our DFT code, with a search for lower electronic states, 2 runs (96 to 101 atoms): 19 to 24 s each on 16 vCPUs (AMD EPYC).", "searches for saddles and their ends with a learned potential, and not DFT (101 atoms): 24 s on one shared H100.", "rev-vdW-DF2 force constants of an adsorbate by finite differences in our DFT code (101 atoms): 732 s on 16 vCPUs (Intel Xeon)."]}